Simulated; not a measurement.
{"formula": "Ag8Ga3", "space_group": "C2/m", "property": "optical response and colour of a metal", "method": {"name": "r²SCAN", "program": "dft", "known_error": "In our tests on 21 metals, its reflectance near 633 nm missed the measured one by 4 percentage points in the median, but by 19 to 28 in copper, TiN and AuAl₂, and in an earlier test by 38 in VN."}, "notes": ["The spectrum is that of independent particles, without local fields or spin–orbit coupling. The free electrons' damping isn't calculated, but taken as 0.1 eV. The transitions between bands are smeared by 0.1 eV, and their lifetimes, which would smooth peaks and dips, are left out.", "A reflectance is a flat surface's at normal incidence, and the colour is that of its mirror reflection in daylight. They and ε are means over polarisations. The film is free-standing and has that mean ε, and the sunlight is AM1.5G. The sphere is far smaller than the wavelength, and a value for a range is a mean over photon energy.", "r²SCAN puts the filled d bands of Ag too high, so any transitions from them begin too low, in a true metal by some tenths of an eV.", "The lowest plasmon is taken as the first energy at which ε₁ rises through zero with an ε₂ under 2, or under 5 if that zero is sharp."], "structure": {"cell": {"a": 10.365, "b": 3.025, "c": 12.215, "beta": 104.27}, "sites": [["Ag", "4i", 0.1913, 0, 0.2915], ["Ag", "4i", 0.2829, 0, 0.9077], ["Ag", "4i", 0.3714, 0, 0.5254], ["Ag", "4i", 0.4592, 0, 0.1723], ["Ga", "2a", 0, 0, 0], ["Ga", "4i", 0.0813, 0, 0.6537]], "relaxed_in": "r²SCAN", "starting_structure": "a calculated one from the Alexandria database"}, "values": {"unscreened_plasma_energy_of_free_electrons_eV": 6.98, "least_unscreened_plasma_energy_over_polarisations_eV": 6.51, "polarisation_of_plasmon_and_onset": "in the direction in which the crystal conducts best", "lowest_plasmon_eV": null, "interband_onset_eV": null, "reflectance_percent": {"450 nm": 70, "550 nm": 74, "633 nm": 75, "650 nm": 76}, "permittivity_at_633_nm": {"ε1": -16, "ε2": 14}, "interband_ε2": {"0.5 eV": 92, "0.75 eV": 47, "1 eV": 29, "1.25 eV": 20, "1.5 eV": 17, "2 eV": 13, "3 eV": 6.7, "5 eV": 3.7}, "plasmonic_quality_−ε1/ε2_at_633_nm": 1.2, "colour_CIELAB": {"L*": 89, "a*": 0, "b*": 3, "C*": 3}, "sunlight_absorbed_by_an_opaque_piece_percent": 21, "daylight_through_a_10_nm_film_percent": 28, "width_of_hyperbolic_range_eV": 0.0, "absorption_of_a_small_sphere_in_water_um2_per_um3": {"400 to 700 nm": 17, "700 to 1350 nm": 2.6}, "mean_interband_ε2_from_800_to_2500_nm": 36}, "ground_state": {"method": "r²SCAN", "program": "dft", "energy_above_hull_meV_per_atom": 31, "magnetic_order": "none"}, "notes_on_the_results": {"notes": ["The free electrons' plasma energy is 6.98 eV (7.6 along b, 6.8 at 35° from a and 6.5 at 21° from c). The plasmon is given for light polarised in the direction in which the crystal conducts best. That polarisation's ε₁ first rises through zero at 9.84 eV, but with an ε₂ of 2.0 that is too damped to count as a plasmon. With such a loss a zero counts only if its width is under a fifth of its energy, and this one's width is more than that energy. That polarisation has no plasmon up to 21 eV.", "For light polarised in the direction in which the crystal conducts best, the ε₂ of the transitions between bands is already over 1 at 0.3 eV, the lowest energy that is looked at, so no onset is given.", "At 633 nm, by axis, ε is −20 + 16i nearly perpendicular to the ab plane, −18 + 11i along b and −12 + 16i at 6° from a. Depending on the polarisation, the reflectance runs from 68 to 80%, a contrast of 12 points.", "The absorption of a small sphere of it in water has no strong, clear peak between 0.5 and 5 eV, but rises to 117 μm² per μm³ by 5 eV. The sphere's plasmon needs ε₁ near −3.5 and a small ε₂."]}, "run_times": {"this_property": ["r²SCAN single point with independent-particle optics (11 atoms, 405 k-points, 153 bands, k·p interpolation between the k-points): 1.7 min on 16 vCPUs (Intel Xeon)."]}}